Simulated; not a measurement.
{"formula": "Sr3Ga3Ge2SbO14", "space_group": "P321", "property": "shifts of the vibrations at Γ with pressure", "method": {"name": "harmonic modes at Γ, from force constants by perturbation theory in r²SCAN, in cells with 2% less and more volume, with the shape and atoms relaxed", "program": "The DFT code, with our own scripts for the modes and their slopes", "known_error": "In our tests on 14 insulators without moments, half of 62 measured slopes, all under 10 cm⁻¹ per GPa, were met within 0.4, and nine in ten within 1.1."}, "notes": ["A Grüneisen parameter is −d ln ν/d ln V, and a slope is that times the frequency over the bulk modulus, both at zero pressure and 0 K.", "Under 50 cm⁻¹ neither a Grüneisen parameter nor a slope counts as a value, since a small error in the forces can change them much.", "In our tests, two codes' Grüneisen parameters differed by up to 0.15 for lines above 170 cm⁻¹, and mostly by up to 0.4 for those from 90 to 150, and none under 90 was compared. For a line near 90 cm⁻¹ that pressure softens fast, they were −5.9 and −4.4.", "Polar modes are taken at their transverse frequencies.", "The values leave out spin–orbit coupling.", "The remaining notes are on the crystal's structure and ground state.", "The gap in r²SCAN is typically 20 to 30% too narrow, by our tests."], "structure": {"cell": {"a": 8.38, "c": 5.13}, "sites": [["Sr", "3e", 0.4284, 0, 0], ["Ga", "3f", 0.7548, 0, 0.5], ["Ge", "2d", "1/3", "2/3", 0.4715], ["Sb", "1a", 0, 0, 0], ["O", "2d", "1/3", "2/3", 0.8059], ["O", "6g", 0.0897, 0.2187, 0.769], ["O", "6g", 0.16, 0.6974, 0.3239]], "relaxed_in": "r²SCAN", "starting_structure": "a calculated one from the Materials Cloud three-dimensional crystals database, as copied in the data set Massive Atomic Diversity"}, "values": {"highest_mode_slope_cm-1_per_GPa": 5.1, "highest_mode_gruneisen_parameter": 0.65, "least_gruneisen_parameter_of_modes_from_50_cm-1": -0.7, "modes": [{"frequency_cm-1": 49, "symmetry": "A2", "allowed_in": "infrared", "gruneisen_parameter": null, "slope_cm-1_per_GPa": null, "kinetic_energy_and_motion": "O 67%, Sr 25%"}, {"frequency_cm-1": 98, "symmetry": "E", "allowed_in": "Raman and infrared", "gruneisen_parameter": 0.4, "slope_cm-1_per_GPa": 0.4, "kinetic_energy_and_motion": "Sr 42%, Ga 28%, O 18%"}, {"frequency_cm-1": 101, "symmetry": "A2", "allowed_in": "infrared", "gruneisen_parameter": -0.7, "slope_cm-1_per_GPa": -0.7, "kinetic_energy_and_motion": "O 43%, Sb 24%"}, {"frequency_cm-1": 110, "symmetry": "E", "allowed_in": "Raman and infrared", "gruneisen_parameter": 0.6, "slope_cm-1_per_GPa": 0.7, "kinetic_energy_and_motion": "Sr 40%, Ga 23%, Sb 18%"}, {"frequency_cm-1": 118, "symmetry": "E", "allowed_in": "Raman and infrared", "gruneisen_parameter": 1.2, "slope_cm-1_per_GPa": 1.4, "kinetic_energy_and_motion": "Sr 82%"}, {"frequency_cm-1": 124, "symmetry": "A1", "allowed_in": "Raman", "gruneisen_parameter": 1.4, "slope_cm-1_per_GPa": 1.6, "kinetic_energy_and_motion": "Sr 80%"}, {"frequency_cm-1": 127, "symmetry": "E", "allowed_in": "Raman and infrared", "gruneisen_parameter": 1.4, "slope_cm-1_per_GPa": 1.6, "kinetic_energy_and_motion": "Sr 34%, Ge 25%, O 23%"}, {"frequency_cm-1": 137, "symmetry": "A2", "allowed_in": "infrared", "gruneisen_parameter": 1.7, "slope_cm-1_per_GPa": 2.2, "kinetic_energy_and_motion": "Sr 77%, Ga 17%"}, {"frequency_cm-1": 153, "symmetry": "E", "allowed_in": "Raman and infrared", "gruneisen_parameter": 0.0, "slope_cm-1_per_GPa": -0.1, "kinetic_energy_and_motion": "O 47%, Sr 19%, Sb 19%"}, {"frequency_cm-1": 164, "symmetry": "A1", "allowed_in": "Raman", "gruneisen_parameter": 0.9, "slope_cm-1_per_GPa": 1.4, "kinetic_energy_and_motion": "Ge 60%, O 32%"}, {"frequency_cm-1": 174, "symmetry": "A2", "allowed_in": "infrared", "gruneisen_parameter": -0.17, "slope_cm-1_per_GPa": -0.3, "kinetic_energy_and_motion": "O 52%, Ga 26%, Sr 16%"}, {"frequency_cm-1": 177, "symmetry": "E", "allowed_in": "Raman and infrared", "gruneisen_parameter": 1.7, "slope_cm-1_per_GPa": 2.8, "kinetic_energy_and_motion": "O 35%, Sr 29%, Ge 23%"}, {"frequency_cm-1": 188, "symmetry": "E", "allowed_in": "Raman and infrared", "gruneisen_parameter": 1.97, "slope_cm-1_per_GPa": 3.5, "kinetic_energy_and_motion": "O 50%, Sr 17%"}, {"frequency_cm-1": 197, "symmetry": "A1", "allowed_in": "Raman", "gruneisen_parameter": 2.0, "slope_cm-1_per_GPa": 3.7, "kinetic_energy_and_motion": "Ga 47%, O 40%"}, {"frequency_cm-1": 201, "symmetry": "A2", "allowed_in": "infrared", "gruneisen_parameter": 1.02, "slope_cm-1_per_GPa": 1.9, "kinetic_energy_and_motion": "Ge 35%, Ga 30%, Sr 19%"}, {"frequency_cm-1": 225, "symmetry": "E", "allowed_in": "Raman and infrared", "gruneisen_parameter": 0.88, "slope_cm-1_per_GPa": 1.9, "kinetic_energy_and_motion": "Ga 66%, O 29%"}, {"frequency_cm-1": 227, "symmetry": "A1", "allowed_in": "Raman", "gruneisen_parameter": -0.01, "slope_cm-1_per_GPa": 0.0, "kinetic_energy_and_motion": "O 89%"}, {"frequency_cm-1": 243, "symmetry": "A2", "allowed_in": "infrared", "gruneisen_parameter": 1.44, "slope_cm-1_per_GPa": 3.3, "kinetic_energy_and_motion": "O 43%, Ga 32%, Sr 22%"}, {"frequency_cm-1": 246, "symmetry": "E", "allowed_in": "Raman and infrared", "gruneisen_parameter": 0.71, "slope_cm-1_per_GPa": 1.6, "kinetic_energy_and_motion": "O 78%, Ga 18%"}, {"frequency_cm-1": 271, "symmetry": "E", "allowed_in": "Raman and infrared", "gruneisen_parameter": 0.96, "slope_cm-1_per_GPa": 2.5, "kinetic_energy_and_motion": "O 74%, Ga 19%"}, {"frequency_cm-1": 289, "symmetry": "E", "allowed_in": "Raman and infrared", "gruneisen_parameter": 0.89, "slope_cm-1_per_GPa": 2.4, "kinetic_energy_and_motion": "O 81%"}, {"frequency_cm-1": 304, "symmetry": "E", "allowed_in": "Raman and infrared", "gruneisen_parameter": 0.04, "slope_cm-1_per_GPa": 0.1, "kinetic_energy_and_motion": "O 61%, Sb 20%"}, {"frequency_cm-1": 323, "symmetry": "A2", "allowed_in": "infrared", "gruneisen_parameter": 0.66, "slope_cm-1_per_GPa": 2.0, "kinetic_energy_and_motion": "Sb 51%, O 24%, Ga 22%"}, {"frequency_cm-1": 332, "symmetry": "A1", "allowed_in": "Raman", "gruneisen_parameter": 0.3, "slope_cm-1_per_GPa": 0.9, "kinetic_energy_and_motion": "O 74%, Ga 23%"}, {"frequency_cm-1": 336, "symmetry": "E", "allowed_in": "Raman and infrared", "gruneisen_parameter": 0.42, "slope_cm-1_per_GPa": 1.3, "kinetic_energy_and_motion": "O 74%, Ge 21%"}, {"frequency_cm-1": 371, "symmetry": "E", "allowed_in": "Raman and infrared", "gruneisen_parameter": 0.56, "slope_cm-1_per_GPa": 1.9, "kinetic_energy_and_motion": "O 85%"}, {"frequency_cm-1": 471, "symmetry": "E", "allowed_in": "Raman and infrared", "gruneisen_parameter": 1.14, "slope_cm-1_per_GPa": 5.1, "kinetic_energy_and_motion": "O 87%"}, {"frequency_cm-1": 480, "symmetry": "E", "allowed_in": "Raman and infrared", "gruneisen_parameter": 1.13, "slope_cm-1_per_GPa": 5.1, "kinetic_energy_and_motion": "O 78%"}, {"frequency_cm-1": 500, "symmetry": "E", "allowed_in": "Raman and infrared", "gruneisen_parameter": 1.15, "slope_cm-1_per_GPa": 5.4, "kinetic_energy_and_motion": "O 88%"}, {"frequency_cm-1": 516, "symmetry": "A2", "allowed_in": "infrared", "gruneisen_parameter": 0.9, "slope_cm-1_per_GPa": 4.4, "kinetic_energy_and_motion": "O 80%"}, {"frequency_cm-1": 517, "symmetry": "A1", "allowed_in": "Raman", "gruneisen_parameter": 0.92, "slope_cm-1_per_GPa": 4.5, "kinetic_energy_and_motion": "O 81%"}, {"frequency_cm-1": 540, "symmetry": "A2", "allowed_in": "infrared", "gruneisen_parameter": 1.31, "slope_cm-1_per_GPa": 6.7, "kinetic_energy_and_motion": "O 80%"}, {"frequency_cm-1": 556, "symmetry": "A1", "allowed_in": "Raman", "gruneisen_parameter": 1.25, "slope_cm-1_per_GPa": 6.5, "kinetic_energy_and_motion": "O 99%"}, {"frequency_cm-1": 561, "symmetry": "E", "allowed_in": "Raman and infrared", "gruneisen_parameter": 0.98, "slope_cm-1_per_GPa": 5.2, "kinetic_energy_and_motion": "O 82%"}, {"frequency_cm-1": 639, "symmetry": "E", "allowed_in": "Raman and infrared", "gruneisen_parameter": 0.86, "slope_cm-1_per_GPa": 5.2, "kinetic_energy_and_motion": "O 92%; stretches Ga–O"}, {"frequency_cm-1": 660, "symmetry": "A2", "allowed_in": "infrared", "gruneisen_parameter": 0.94, "slope_cm-1_per_GPa": 5.8, "kinetic_energy_and_motion": "O 88%; stretches Ga–O"}, {"frequency_cm-1": 707, "symmetry": "E", "allowed_in": "Raman and infrared", "gruneisen_parameter": 0.99, "slope_cm-1_per_GPa": 6.6, "kinetic_energy_and_motion": "O 90%; stretches Ga–O"}, {"frequency_cm-1": 741, "symmetry": "A1", "allowed_in": "Raman", "gruneisen_parameter": 0.72, "slope_cm-1_per_GPa": 5.1, "kinetic_energy_and_motion": "O 97%; stretches Ga–O"}, {"frequency_cm-1": 742, "symmetry": "E", "allowed_in": "Raman and infrared", "gruneisen_parameter": 0.82, "slope_cm-1_per_GPa": 5.7, "kinetic_energy_and_motion": "O 89%; stretches Ge–O and Ga–O"}, {"frequency_cm-1": 786, "symmetry": "A2", "allowed_in": "infrared", "gruneisen_parameter": 0.42, "slope_cm-1_per_GPa": 3.1, "kinetic_energy_and_motion": "O 86%; stretches Ge–O"}, {"frequency_cm-1": 790, "symmetry": "A1", "allowed_in": "Raman", "gruneisen_parameter": 0.42, "slope_cm-1_per_GPa": 3.1, "kinetic_energy_and_motion": "O 88%; stretches Ge–O"}, {"frequency_cm-1": 796, "symmetry": "E", "allowed_in": "Raman and infrared", "gruneisen_parameter": 0.6, "slope_cm-1_per_GPa": 4.5, "kinetic_energy_and_motion": "O 90%; stretches Ge–O and Ga–O"}, {"frequency_cm-1": 822, "symmetry": "A2", "allowed_in": "infrared", "gruneisen_parameter": 0.67, "slope_cm-1_per_GPa": 5.2, "kinetic_energy_and_motion": "O 94%; stretches Ge–O and Ga–O"}, {"frequency_cm-1": 834, "symmetry": "A1", "allowed_in": "Raman", "gruneisen_parameter": 0.65, "slope_cm-1_per_GPa": 5.1, "kinetic_energy_and_motion": "O 93%; stretches Ge–O and Ga–O"}], "bulk_modulus_GPa": 106, "percent_change_of_axes_for_1_percent_of_volume": {"a": 0.39, "c": 0.22}}, "ground_state": {"method": "r²SCAN", "program": "dft", "energy_above_hull_meV_per_atom": 0, "magnetic_order": "none"}, "notes_on_the_results": {"notes": ["A separate calculation of its harmonic spectrum, by frozen waves, found no imaginary mode at its own wavevectors."]}, "run_times": {"this_property": ["r²SCAN relaxation in a fixed cell, 5 runs (23 atoms, 180 k-points): from 17 s (1 step) to 39 s (5 steps) on 16 vCPUs (AMD EPYC), summing to 2.3 min.", "r²SCAN DFPT Γ-point phonons with their ground state, 3 runs (23 atoms, 36 k-points): 49 to 53 s each on 16 vCPUs (AMD EPYC), summing to 2.5 min.", "Together these used 78 vCPU-minutes."]}}